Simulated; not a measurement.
{"formula": "Ag2Mo2O7", "space_group": "P-1", "property": "effective masses", "method": {"name": "r²SCAN without spin–orbit coupling or phonons, as the bare bands' conductivity masses, averaged over each edge's carriers at 300 K", "program": "The DFT code and BoltzTraP2 26.3.1", "known_error": "We have no test on bands as narrow as its holes', whose masses depend strongly on the functional, and whose real carriers often hop as small polarons, while in our tests the electrons' masses of 12 semiconductors were 8% off HSE06's."}, "notes": ["A carrier's mass is the harmonic mean over directions.", "The distance to the next band is the least at one k-point, among the states within 0.1 eV of the edge.", "Coordinates of k are in the reciprocal axes of the conventional cell.", "The remaining notes are on the crystal's structure and ground state.", "r²SCAN puts Cu's and Ag's filled d levels too high, so such a compound's gap is typically 0.8 to 1.5 eV too narrow, and can close."], "structure": {"cell": {"a": 6.07, "b": 7.523, "c": 7.672, "alpha": 111.51, "beta": 92.5, "gamma": 113.14}, "sites": [["Ag", "2i", 0.2061, 0.2135, 0.2255], ["Ag", "2i", 0.2266, 0.7286, 0.5428], ["Mo", "2i", 0.2408, 0.7295, 0.0433], ["Mo", "2i", 0.3293, 0.3247, 0.7472], ["O", "2i", 0.075, 0.3789, 0.8928], ["O", "2i", 0.1388, 0.7502, 0.8383], ["O", "2i", 0.1669, 0.0537, 0.6667], ["O", "2i", 0.2501, 0.3902, 0.5647], ["O", "2i", 0.3571, 0.6409, 0.2682], ["O", "2i", 0.374, 0.9904, 0.2174], ["O", "2i", 0.4955, 0.3347, 0.0329]], "relaxed_in": "r²SCAN", "starting_structure": "a measured one from the Crystallography Open Database"}, "values": {"electron_mass_mₑ": 2.6, "electron_masses_by_direction_mₑ": {"at 39° from a": 1.5, "at 41° from c": 2.7, "at 7° from the normal to the ac plane": 8.0}, "electron_density_of_states_mass_mₑ": 4.2, "effective_density_of_conduction_states_at_300_K_per_cm3": 2.2e+20, "conduction_bottom_at": "near k = (−0.43, 0.28, 0.46)", "distance_to_the_next_conduction_band_eV": 0.04, "hole_mass_mₑ": 3.4, "hole_masses_by_direction_mₑ": {"at 36° from a": 2.0, "at 35° from the normal to the ab plane": 4.1, "at 18° from b": 7.4}, "hole_density_of_states_mass_mₑ": 3.9, "effective_density_of_valence_states_at_300_K_per_cm3": 1.9e+20, "valence_top_at": "zone-boundary point k = (0.5, 0, −0.5)", "distance_to_the_next_valence_band_eV": 0.03}, "ground_state": {"method": "r²SCAN", "program": "dft", "energy_above_hull_meV_per_atom": 0, "magnetic_order": "none"}, "run_times": {"this_property": ["r²SCAN single point with band energies, 5 runs (22 atoms, 36 k-points): from 11 s (bands at 106 k-points) to 26 s (bands at 320 k-points) on 16 vCPUs (AMD EPYC), summing to 1.8 min.", "r²SCAN single point with band energies (22 atoms, 36 k-points, bands at 1 k-point): 14 s on 4 vCPUs (AMD EPYC).", "BoltzTraP2, band interpolation and Boltzmann transport (22 atoms, 7 bands, 636 irreducible k-points): 8 s on 4 vCPUs (AMD EPYC).", "Together these used 30 vCPU-minutes."]}}